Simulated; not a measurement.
{"formula": "Sr2Ni2Sn2N", "space_group": "C2/m", "property": "optical response and colour of a metal", "method": {"name": "r²SCAN", "program": "dft", "known_error": "In our tests on 21 metals, its reflectance near 633 nm missed the measured one by 4 percentage points in the median, but by 19 to 28 in copper, TiN and AuAl₂, and in an earlier test by 38 in VN."}, "notes": ["The spectrum is that of independent particles, without local fields or spin–orbit coupling. The free electrons' damping isn't calculated, but taken as 0.1 eV. The transitions between bands are smeared by 0.1 eV, and their lifetimes, which would smooth peaks and dips, are left out.", "A reflectance is a flat surface's at normal incidence, and the colour is that of its mirror reflection in daylight. They and ε are means over polarisations. The film is free-standing and has that mean ε, and the sunlight is AM1.5G. The sphere is far smaller than the wavelength, and a value for a range is a mean over photon energy.", "The lowest plasmon is taken as the first energy at which ε₁ rises through zero with an ε₂ under 2, or under 5 if that zero is sharp. The strongest peak of energy loss can lie far higher. Over 8 eV ε₁ often grazes zero, so the plasmon can be many eV wide, and another zero could have counted. Its energy hasn't been tested against measurement."], "values": {"unscreened_plasma_energy_of_free_electrons_eV": 3.61, "least_unscreened_plasma_energy_over_polarisations_eV": 2.14, "polarisation_of_plasmon_and_onset": "in the direction in which the crystal conducts best", "lowest_plasmon_eV": 12.49, "interband_onset_eV": null, "reflectance_percent": {"450 nm": 45, "550 nm": 49, "633 nm": 50, "650 nm": 51}, "permittivity_at_633_nm": {"ε1": -0.51, "ε2": 12}, "interband_ε2": {"0.5 eV": 52, "0.75 eV": 30, "1 eV": 20, "1.25 eV": 17, "1.5 eV": 14, "2 eV": 12, "3 eV": 7.6, "5 eV": 5.2}, "plasmonic_quality_−ε1/ε2_at_633_nm": 0.04, "colour_CIELAB": {"L*": 75, "a*": -1, "b*": 5, "C*": 5}, "sunlight_absorbed_by_an_opaque_piece_percent": 47, "daylight_through_a_10_nm_film_percent": 37, "width_of_hyperbolic_range_eV": 0.1, "absorption_of_a_small_sphere_in_water_um2_per_um3": {"400 to 700 nm": 24, "700 to 1350 nm": 6.8}, "mean_interband_ε2_from_800_to_2500_nm": 24}, "structure": {"cell": {"a": 11.641, "b": 4.153, "c": 7.546, "beta": 123.87}, "sites": [["Sr", "4i", 0.4399, 0, 0.1731], ["Ni", "4i", 0.1666, 0, 0.231], ["Sn", "4i", 0.1852, 0, 0.5928], ["N", "2a", 0, 0, 0]], "relaxed_in": "r²SCAN", "starting_structure": "a calculated one from the Alexandria database"}, "ground_state": {"method": "r²SCAN", "program": "dft", "energy_above_hull_meV_per_atom": 8, "magnetic_order": "none"}, "notes_on_the_results": {"notes": ["The free electrons' plasma energy is 3.61 eV (4.2 at 49° from a, 4.1 along b and 2.1 at 15° from c). The plasmon is given for light polarised in the direction in which the crystal conducts best. That polarisation's ε₁ first rises through zero at 4.98 eV, but with an ε₂ of 4.0 that is too damped to count as a plasmon. With such a loss a zero counts only if its width is under a fifth of its energy, and this one's width is 3.24 eV. The lowest zero that is sharp, or has little loss, is the plasmon at 12.49 eV.", "For light polarised in the direction in which the crystal conducts best, the ε₂ of the transitions between bands is already over 1 at 0.3 eV, the lowest energy that is looked at, so no onset is given. A clear window, in which it stays under 1 just above the plasmon, is looked for only where the plasmon lies under 5 eV.", "At 633 nm, by axis, ε is −7.9 + 10i at 60° from a, −0.34 + 12i along b and 6.7 + 13i at 26° from c. Depending on the polarisation, the reflectance runs from 41 to 63%, a contrast of 22 points.", "The absorption of a small sphere of it in water has no strong, clear peak between 0.5 and 5 eV, but rises to 72 μm² per μm³ by 5 eV. The sphere's plasmon needs ε₁ near −3.5 and a small ε₂.", "From 1.53 eV to 1.63 eV the crystal is hyperbolic: ε₁ is negative for one polarisation and positive for another, and in both larger in size than ε₂. The loss matters least at 1.56 eV, where ε is −17 + 16i at 62° from a and 8.9 + 8.6i at 28° from c. Its lower end is set by the positive ε₁, and just beyond it ε is 8.2 + 8.2i at 28° from a. Its upper end is set by the positive ε₁, and just beyond it ε is 9.9 + 10i at 27° from c."]}, "run_times": {"this_property": ["r²SCAN single point with independent-particle optics (7 atoms, 432 k-points, 64 empty bands, k·p interpolation between the k-points): 57 min on 4 vCPUs (AMD EPYC)."]}}